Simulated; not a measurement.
{"formula": "Ba2FePdO6", "space_group": "Fm-3m", "property": "a calculation that gave no result", "of": {"calculation": "the spins' linear response", "settings": {"transition": "Néel", "functional": "r2SCAN"}}, "method": {"name": "the spins' linear response, for the crystal as relaxed in r²SCAN+U (U = 2.5 eV on Fe)", "program": "dft"}, "notes": ["The remaining notes are on the crystal's structure and ground state.", "r²SCAN+U can choose the wrong magnetic order, or give one to a crystal that really has none."], "caution": "The crystal's structure or ground state is in some doubt; see the notes after the results.", "structure": {"cell": {"a": 8.03}, "sites": [["Ba", "8c", 0.25, 0.25, 0.25], ["Fe", "4a", 0, 0, 0], ["Pd", "4b", 0.5, 0.5, 0.5], ["O", "24e", 0.2492, 0, 0]], "relaxed_in": "r²SCAN+U (U = 2.5 eV on Fe)", "starting_structure": "a calculated one from the Alexandria database"}, "ground_state": {"method": "r²SCAN+U", "program": "dft", "energy_above_hull_meV_per_atom": 78, "magnetic_order": "antiferromagnetic"}, "notes_on_the_results": {"notes": ["The calculation in r²SCAN gave no ordering temperature. The response leaves out the U with which the crystal was relaxed. The response couldn't be completed, as happens where a moment dies on the finer mesh or the state is unstable, so there are no values.", "The remaining notes are on the crystal's structure and ground state.", "The Pd ions lie on a symmetry axis and, by a rough count from the net moment, may have their d level partly filled. Uniform strains that split it led to no clearly lower state, but no run started from a Jahn–Teller distortion that alternates from ion to ion. So r²SCAN+U could have missed a gap that needs such a distortion, or an order of the orbitals or charges.", "The crystal comes out as a metal with its U, which suits insulators: a U favours moments, and an order of charges or orbitals that would open a gap can be missed."]}, "run_times": {"this_calculation": ["r²SCAN single point (20 atoms, 64 k-points, spin-polarised, light settings): 53 s on 4 vCPUs (AMD EPYC).", "r²SCAN single point with exchange couplings, stopped by an error (20 atoms, 392 k-points, spin-polarised): 8.1 min on 16 vCPUs (AMD EPYC).", "Together these used 2.2 vCPU-hours."]}}